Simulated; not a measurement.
{"formula": "Sc2GaF9", "space_group": "P-3m1", "property": "electric field gradients and quadrupole couplings", "method": {"name": "r²SCAN", "program": "dft", "known_error": "In our tests on 74 crystals, 83 quadrupole couplings of various elements lay typically 10% from the measured ones, and within 25% four times in five, though small ones can be far off."}, "notes": ["The gradients are for atoms at rest. Vzz is the tensor's principal value of largest size. A coupling is the size of eQVzz/h, for the isotope's tabulated quadrupole moment Q (Stone, IAEA, INDC(NDS)-0833, 2021). A site's number counts its element's sites in the structure's order.", "The remaining notes are on the crystal's structure and ground state.", "The gap of a halide in r²SCAN is typically 25 to 35% too narrow, by our tests."], "structure": {"cell": {"a": 5.568, "c": 6.831}, "sites": [["Sc", "2d", "1/3", "2/3", 0.3244], ["Ga", "1a", 0, 0, 0], ["F", "3f", 0.5, 0, 0.5], ["F", "6i", 0.1603, 0.8397, 0.1582]], "relaxed_in": "r²SCAN", "starting_structure": "a calculated one, made by putting other elements into a structure from the Materials Project or the Crystallography Open Database and relaxing it with the learned potential PET-OMat"}, "values": {"sites": {"Sc": {"Vzz_1e21_V_per_m2": -0.2, "asymmetry": 0.0, "isotope": "45Sc", "quadrupole_coupling_size_MHz": 1.07, "highest_NQR_line_MHz": 0.23}, "Ga": {"Vzz_1e21_V_per_m2": 0.27, "asymmetry": 0.0, "Vzz_axis": "along c", "isotope": "69Ga", "quadrupole_coupling_size_MHz": 1.11, "highest_NQR_line_MHz": 0.553}, "F1": {"Vzz_1e21_V_per_m2": 6.11, "asymmetry": 0.01}, "F2": {"Vzz_1e21_V_per_m2": 11.3, "asymmetry": 0.0}}}, "ground_state": {"method": "r²SCAN", "program": "dft", "energy_above_hull_meV_per_atom": 5, "magnetic_order": "none"}, "notes_on_the_results": {"notes": ["By Löwdin's projections, Ga's p orbital along the axis of Vzz holds 0.35 electrons, and the two across it 0.35 each on average. These counts move charge from anions to cations, so they compare only between sites with like neighbours, and to about 0.03 electron. In our tests an imbalance of under 0.2 electron followed the gradient poorly."]}, "run_times": {"this_property": ["r²SCAN single point with electric field gradients (12 atoms, 288 k-points): 10 s on 4 vCPUs (AMD EPYC).", "r²SCAN single point (12 atoms, 288 k-points): 20 s on 4 vCPUs (Intel Xeon).", "Together these used 2.0 vCPU-minutes."]}}